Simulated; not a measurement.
{"formula": "Na3NpCl6", "space_group": "R-3", "property": "Mössbauer parameters", "of": {"nucleus": "237Np"}, "method": {"name": "r²SCAN", "program": "dft", "known_error": "In our tests its isomer shifts missed 6 measured ones by 6 mm/s on average, of a range of 92."}, "notes": ["The parameters are for atoms at rest. They are calculated with harder PAW data than usual. Velocities are for the γ ray of 59.54 keV. They are calculated without the U, on the structure and in the magnetic order that r²SCAN+U gave. The coupling is eQVzz, for the ground level's tabulated quadrupole moment Q of +3886 mb (Stone, IAEA, INDC(NDS)-0833, 2021).", "The isomer shift is against NpAl₂, from the density at the nucleus by a straight line that is fitted to the measured shifts of 6 sites. So few sites, of which only one is in a metal, make the known error itself unsure. The one of Np(VI) was missed by 16 mm/s when it was left out of the fit. We haven't compared this nucleus's calculated couplings with measured ones.", "Spin–orbit coupling is left out, which can move the gradients at and beside Np. In our tests it moved some heavy elements' by next to nothing, and Bi's in Bi₂Se₃ by over half.", "The gradients are those of the magnetic state, whose order, uneven filling of the orbitals or slight distortion can give a site a gradient or an asymmetry that the structure's symmetry forbids.", "The remaining notes are on the crystal's structure and ground state.", "The ground state's moments on neptunium are the spins alone, without the orbital moments that spin–orbit coupling brings. The real moments on neptunium, and their order, may be quite different, or they may vanish.", "r²SCAN+U can choose the wrong magnetic order, or give one to a crystal that really has none."], "caution": "The crystal's structure or ground state is in some doubt; see the notes after the results.", "structure": {"cell": {"a": 6.989, "c": 19.768}, "sites": [["Na", "3a", 0, 0, 0], ["Na", "6c", 0, 0, 0.3096], ["Np", "3b", 0, 0, 0.5], ["Cl", "18f", 0.0176, 0.3131, 0.5889]], "relaxed_in": "r²SCAN+U (U = 1 eV on Np)", "starting_structure": "a calculated one from the Alexandria database"}, "values": {"sites": {"Np": {"isomer_shift_mm_per_s": 30, "quadrupole_coupling_mm_per_s": null}}}, "ground_state": {"method": "r²SCAN+U", "program": "dft", "energy_above_hull_meV_per_atom": 39, "magnetic_order": "ferromagnetic", "kind_of_order_is_decided_in_this_method": false}, "notes_on_the_results": {"notes": ["At Np the calculation gives a quadrupole coupling eQVzz of −45.44 mm/s, from Vzz = −23.2 along c and η = 0, with Vzz in 10²¹ V/m².", "No quadrupole coupling is given as a value, since the f shell may be partly filled, and this calculation can't be relied on for which of its orbitals are filled.", "No hyperfine field is given, since at Np it usually comes mostly from the 5f electrons' orbital moment, which needs spin–orbit coupling.", "The remaining notes are on the crystal's structure and ground state.", "The magnetic order is undecided, since the lowest states are too close to rank with confidence.", "The electrons with a U may settle in several states, and this is the lowest that a search found in this cell."]}, "run_times": {"this_property": ["r²SCAN single point (10 atoms, 50 k-points, spin-polarised): 27 s on 4 vCPUs (Intel Xeon).", "r²SCAN single point (10 atoms, 162 k-points, spin-polarised): 10 s on 16 vCPUs (AMD EPYC).", "r²SCAN single point with electric field gradients (10 atoms, 162 k-points, spin-polarised, 800 eV cutoff): 83 s on 16 vCPUs (Intel Xeon).", "Together these used 27 vCPU-minutes."]}}